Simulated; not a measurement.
{"formula": "Rb2WBr2Cl4", "space_group": "I4/mmm", "property": "refractive index and optical absorption", "method": {"name": "r²SCAN+U+rVV10 by independent particles, moved to HSE06's gap, without excitons, local fields, phonons or spin–orbit coupling", "program": "dft", "known_error": "We have no test on magnets, and in our tests on 54 other crystals with direct gaps over 1.2 eV, it missed the refractive index measured below the gap by 3% on average."}, "notes": ["In a magnet one shift for all transitions is crude, and those within an ion's own shell, which colour many such crystals, are missing. If p, d or f levels of W form a band edge, spin–orbit coupling mixes them, which can brighten a weak or forbidden transition, though not one that parity forbids, and can shrink the spread between polarisations.", "Spin–orbit coupling, which is left out, may change the gap and this spectrum.", "The onsets share the error of HSE06's gap. In our one test on a magnet of a 4d or 5d metal HSE06's gap was about 2 eV wider than the measured one, and in 44 magnetic insulators of 3d metals it missed by 0.7 eV on average.", "The remaining notes are on the crystal's structure and ground state.", "The magnetic orders were compared without spin–orbit coupling, which is strong on W, and can change which is lowest.", "r²SCAN+U+rVV10 can choose the wrong magnetic order, or give one to a crystal that really has none."], "caution": "The crystal's structure or ground state is in some doubt; see the notes after the results.", "values": {"refractive_index_at_long_wavelengths": 1.93, "electronic_permittivity": 3.72, "refractive_index_at_589_nm": 2.02, "refractive_index_at_589_nm_by_polarisation": {"across c": 2.04, "along c": 2.0}, "birefringence_at_long_wavelengths": 0.009, "birefringence_at_589_nm": 0.04, "abbe_number": null, "onset_of_direct_absorption_at_1_per_μm_eV": 2.98, "onset_above_band_gap_eV": 1.61, "onset_of_direct_absorption_at_10_per_μm_eV": 3.09, "direct_absorption_at_589_nm_per_μm": 0, "efficiency_of_an_ideal_solar_cell_0.5_μm_thick_by_direct_absorption_percent": 3.7}, "structure": {"cell": {"a": 7.047, "c": 10.506}, "sites": [["Rb", "4d", 0, 0.5, 0.25], ["W", "2a", 0, 0, 0], ["Br", "4e", 0, 0, 0.2462], ["Cl", "8h", 0.2389, 0.2389, 0]], "relaxed_in": "r²SCAN+U+rVV10 (U = 3 eV on W)", "starting_structure": "a calculated one from the Alexandria database"}, "ground_state": {"method": "r²SCAN+U+rVV10", "program": "dft", "energy_above_hull_meV_per_atom": 0, "magnetic_order": "antiferromagnetic"}, "notes_on_the_results": {"notes": ["Every transition is moved down by 0.24 eV, which makes the least direct gap 1.37 eV, as in HSE06. That is also its band gap.", "The transition across r²SCAN+U+rVV10's least direct gap is forbidden or nearly so: its Kane energy 2|p|²/m is under 0.01 eV. The first transition at that point whose mean Kane energy is 1 eV or more lies 1.68 eV higher.", "Direct absorption that is under 1 per μm, but can still matter in a thick piece, begins at the least direct gap of 1.37 eV.", "Some polarisation reaches 1 per μm at 2.81 eV, and at 3.42 eV all of them do, a spread of 0.61 eV. By axis, it is first reached at 2.81 eV across c and 3.42 eV along c.", "Up to 8 eV, the mean ε₂, smoothed by 0.1 eV, has peaks of 1.6 at 3.2 eV, 2.5 at 4.5 eV, 3.2 at 5.6 eV and 3.0 at 7.0 eV.", "The mean index rises by 0.1025 from 656 to 486 nm, for an Abbe number of 10.0, which doesn't count, since the crystal absorbs at or near those wavelengths.", "Sunlight (AM1.5G) offers 34.0 mA/cm² above the band gap of 1.37 eV, of which a film 500 nm thick on a mirror, with no reflection at its front, absorbs 4.0. With only the radiative loss of a perfect absorber with that gap, a film's efficiency would be 3.7%.", "The remaining notes are on the crystal's structure and ground state.", "The gap in r²SCAN+U+rVV10 may be too narrow, but a U on Mo or W can also open a gap in a crystal that is really a metal."]}, "run_times": {"this_property": ["HSE06 single point with band energies (18 atoms, 18 k-points, bands at 5 k-points, spin-polarised): 36 s on 16 vCPUs (Intel Xeon).", "HSE06 single point with band energies (18 atoms, 18 k-points, bands at 5 k-points, spin-polarised): 39 s on 32 vCPUs (Intel Xeon).", "PBEsol+U single point, 2 runs (18 atoms, 4 k-points, spin-polarised): 7 to 8 s each on 4 vCPUs (Intel Xeon).", "PBEsol+U search for the lowest filling of the orbitals (18 atoms, 4 k-points, spin-polarised, light settings): 31 s on 4 vCPUs (Intel Xeon).", "r²SCAN+U+rVV10 single point with independent-particle optics (18 atoms, 72 k-points, 176 bands, k·p interpolation between the k-points, spin-polarised): 73 s on 16 vCPUs (Intel Xeon).", "r²SCAN+U+rVV10 single point with independent-particle optics (18 atoms, 72 k-points, 1 k-point for the optics, 44 empty bands, spin-polarised): 34 s on 16 vCPUs (Intel Xeon).", "Together these used 62 vCPU-minutes."]}}